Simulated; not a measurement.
{"formula": "Cs2MgGe3Se8", "space_group": "P2_12_12_1", "property": "a calculation that gave no result", "of": "the gap and the moments in HISS, a hybrid with two range separations", "method": {"name": "a middle-range hybrid, starting from the crystal as relaxed in r²SCAN+rVV10", "program": "dft", "in_general": "HISS has exact exchange only at middle range (Lucero et al., 2012). Spin–orbit coupling and zero-point motion are left out. Allowing for those, in our tests it usually beat HSE06 in main-group semiconductors above 1.5 eV (tetrahedral ones mostly within 0.3), copper and silver halides, and wide-gap ionic crystals, though there it stays too narrow. Narrower gaps were too wide, and transition-metal oxides' by up to 3 eV. The DFT code gives the levels and the moments, and our own scripts find the band edges among them."}, "notes": ["Its times may leave out other runs that it had begun."], "structure": {"cell": {"a": 7.677, "b": 12.608, "c": 17.796}, "sites": [["Cs", "4a", 0.2292, 0.1865, 0.3487], ["Cs", "4a", 0.243, 0.122, 0.947], ["Mg", "4a", 0.0151, 0.0013, 0.6531], ["Ge", "4a", 0.0136, 0.5252, 0.3459], ["Ge", "4a", 0.2363, 0.5527, 0.6767], ["Ge", "4a", 0.241, 0.5614, 0.0168], ["Se", "4a", -0.0026, 0.4007, 0.4496], ["Se", "4a", 0.0066, 0.9105, 0.2632], ["Se", "4a", 0.0074, 0.1247, 0.7679], ["Se", "4a", 0.0145, 0.1226, 0.5361], ["Se", "4a", 0.2203, 0.3688, 0.6409], ["Se", "4a", 0.2321, 0.1324, 0.151], ["Se", "4a", 0.2342, 0.3774, 0.0512], ["Se", "4a", 0.2397, 0.3703, 0.8427]], "relaxed_in": "r²SCAN+rVV10", "starting_structure": "a measured one from the Crystallography Open Database"}, "notes_on_the_results": {"notes": ["The run of HISS didn't finish."]}, "run_times": {"this_calculation": ["HISS single point with band energies, unfinished (56 atoms, 4 k-points, bands at 3 k-points): 10 h on 32 vCPUs (Intel Xeon)."]}}